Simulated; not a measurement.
{"formula": "PuIBrCl", "space_group": "Imm2", "property": "Bader charges", "method": {"name": "r²SCAN+rVV10, with Bader's analysis of the density", "program": "our DFT code", "known_error": "In our tests on over 100 crystals, our DFT code's and VASP's mean charges of an element differed by 0.01 e in the median, and by about 0.3 e at most, in perchlorates, where our DFT code's match a calculation with all the electrons."}, "notes": ["A Bader charge is not an oxidation state: in a salt it's usually smaller, and in an alloy it also counts how the atoms share the space.", "Our own script averages the atoms' charges, and gives any maximum of the density on a bond between two like atoms of a non-metal or metalloid to those atoms.", "The values leave out spin–orbit coupling.", "The remaining notes are on the crystal's structure and ground state.", "A partly filled 5f shell has several states in r²SCAN, and a calculation can end in one that is up to 0.1 eV per atom above the lowest, with another gap and another ranking of the magnetic orders.", "r²SCAN puts the filled 5f levels of plutonium too high and the empty ones too low, so the real gap may be much wider than r²SCAN's, as it was by 1.5 to 2 eV in our tests of three dioxides.", "r²SCAN+rVV10 can choose the wrong magnetic order, or give one to a crystal that really has none."], "caution": "The crystal's structure or ground state is in some doubt; see the notes after the results.", "values": {"mean_charges_e": {"Pu": 1.92, "I": -0.56, "Br": -0.64, "Cl": -0.71}, "mean_basin_volumes_Å3": {"Pu": 21.5, "I": 49.9, "Br": 39.7, "Cl": 34.7}}, "structure": {"cell": {"a": 4.376, "b": 5.452, "c": 12.308}, "sites": [["Pu", "2a", 0, 0, 0], ["I", "2b", 0, 0.5, 0.3218], ["Br", "2b", 0, 0.5, 0.6512], ["Cl", "2b", 0, 0.5, -0.0052]], "relaxed_in": "r²SCAN+rVV10", "starting_structure": "a calculated one from the Alexandria database"}, "ground_state": {"method": "r²SCAN+rVV10", "program": "our DFT code", "energy_above_hull_meV_per_atom": 64, "magnetic_order": "ferromagnetic", "kind_of_order_is_decided_in_this_method": false}, "notes_on_the_results": {"notes": ["The remaining notes are on the crystal's structure and ground state.", "The ground state's moments on plutonium are the spins alone, without the orbital moments that spin–orbit coupling brings. The real moments on plutonium, and their order, may be quite different, or they may vanish.", "The magnetic order is undecided, since the lowest states are too close to rank with confidence."]}, "run_times": {"this_property": ["Our DFT code, r²SCAN+rVV10 single point with Bader charges (4 atoms, 432 k-points, spin-polarised): 3.4 min on 4 vCPUs (Intel Xeon)."]}}